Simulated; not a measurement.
{"formula": "SrZn2Sb2", "space_group": "P-3m1", "property": "point defect", "of": {"defect": "Zn on Sr's site"}, "method": {"name": "r²SCAN+rVV10 supercell at one k-point, searched from several starting structures in PBEsol, corrected for its size, and set against HSE06's band edges", "program": "VASP 6.6.1, with our DFT code for the band edges and the permittivity, and pydefect 0.10.1 for the correction", "known_error": "This sort of defect wasn't checked systematically, but donors' levels deeper than 0.1 eV were 0.4 eV from measured ones on average, and anion vacancies' 0.6 eV; formation energies were 0.5 eV off for Schottky and Frenkel pairs, nearly all in halides, and a like calculation of neutral oxygen vacancies was 0.8 eV off; those tests had no host whose gap r²SCAN closes."}, "notes": ["An electron that might trap itself beside it wasn't sought. Only the nearest neighbours are listed, so longer bonds may be left out."], "caution": "Some of these results are doubtful; see the notes after them.", "structure": {"cell": {"a": 4.486, "c": 7.684}, "sites": [["Sr", "1a", 0, 0, 0], ["Zn", "2d", "1/3", "2/3", 0.3669], ["Sb", "2d", "1/3", "2/3", 0.729]], "relaxed_in": "r²SCAN+rVV10", "starting_structure": "a measured one from the Crystallography Open Database"}, "values": {"host_band_gap_eV": 0.38, "stable_charges": [0], "transition_levels": [], "formation_energy_with_fermi_level_at_valence_band_top_eV": {"0": 0.72, "-2": 1.72}, "formation_energy_with_fermi_level_in_mid_gap_eV": 0.72, "growth_for_these_energies": {"favours_the_defect": "most", "chemical_potentials_from_elements_at_0_K_eV": {"Zn": -0.02, "Sr": -2.74}, "in_equilibrium_with": ["solid ZnSb from the Materials Project", "solid Sr₄Zn₅₁ from the Materials Project"]}, "opposite_growth": {"chemical_potentials_from_elements_at_0_K_eV": {"Zn": -0.06, "Sr": -2.19}, "in_equilibrium_with": ["solid Sr₂ZnSb₂ (structure by analogy)"], "adds_to_formation_energy_eV": 0.6}}, "ground_state": {"method": "r²SCAN+rVV10", "program": "our DFT code", "energy_above_hull_meV_per_atom": 0, "magnetic_order": "none"}, "notes_on_the_results": {"notes": ["Charges from +2 to −2 were calculated, in a supercell of 50 atoms whose images lie 10.9 Å apart. There, at one mean-value k-point, away from Γ, VASP relaxed 17 defect structures with PBEsol, and then, with r²SCAN+rVV10, the best at each charge that the defect held. A relaxation stops, often at its first step in the second functional, once it is predicted to gain under 4 meV more in the first or 8 meV in the second, and that gain is counted. One that runs out of steps may have up to 50 meV left. The size correction (after Kumagai and Oba) uses a static permittivity of 18 to 21 by axis, from our DFT code's perturbation theory with r²SCAN. That functional gives this crystal next to no gap, so the permittivity is a rough one, from a coarse k-mesh that avoids the points of high symmetry.", "Aligned by the mean electrostatic potential, HSE06's valence-band top lies 0.15 eV below r²SCAN+rVV10's, and its conduction-band bottom 0.25 eV above r²SCAN+rVV10's, whose bands overlap by 0.02 eV with the supercell's settings. Since its bands meet or nearly do, r²SCAN+rVV10's edges needn't be the same states as HSE06's, so whatever rests on them is rough. Spin–orbit coupling is left out, and may narrow that gap by up to a few tenths of an eV. Unless it is said below, a deep level stays put while those edges move, so its depth changes by that edge's shift.", "The defect is neutral at every Fermi level, with no level in the gap. No negative state was found to be stable in the gap (though the crossing (0/−2) lies only 0.12 eV inside the conduction band).", "At a charge of 0, it has 3 Sb at 2.67 Å and 3 Zn at 2.81 to 4.02 Å, where Sr had 6 Sb at 3.32 Å and 6 Zn at 3.83 Å (of which 3 Zn are now 4.29 to 5.15 Å away and 3 Sb are now 4.20 to 4.54 Å away), and lies 1.5 Å off the site.", "At a charge of −2 it or the atoms near it can rearrange, but the best such structure that was found misses being stable by 0.25 eV where it comes nearest: it has 6 Sb at 2.80 to 3.32 Å and 6 Zn at 3.79 to 3.83 Å, where Sr had 6 Sb at 3.32 Å and 6 Zn at 3.83 Å.", "The remaining notes are on the crystal's structure and ground state.", "Learned potentials relaxed some other structures of this formula and put them higher, and DFT didn't calculate them, so one may still be lower.", "The ground state's bands, in r²SCAN+rVV10, touch or overlap only slightly, and that functional can close a real gap."]}, "run_times": {"this_property": ["Our DFT code, r²SCAN single point, 2 runs (5 atoms): 6 s (75 k-points) and 9 s (847 k-points) on 4 vCPUs (AMD EPYC).", "Our DFT code, r²SCAN single point with band energies, 2 runs (5 atoms, 375 k-points): 7 s (bands at 9 k-points) and 15 s (bands at 203 k-points) on 4 vCPUs (AMD EPYC).", "Our DFT code, r²SCAN single point with band energies (5 atoms, 375 k-points, bands at 679 k-points): 8 s on 16 vCPUs (AMD EPYC).", "Our DFT code, HSE06 single point with band energies, 4 runs (5 atoms, 144 k-points): from 32 s (bands at 1 k-point) to 52 s (bands at 4 k-points) on 16 vCPUs (AMD EPYC), summing to 3.0 min.", "Our DFT code, r²SCAN single point with band energies (5 atoms, 196 k-points, bands at 4 k-points): 6 s on 4 vCPUs (AMD EPYC).", "Our DFT code, r²SCAN DFPT permittivity and Born charges with their ground state (5 atoms, 75 k-points): 2.4 min on 4 vCPUs (AMD EPYC).", "Our DFT code, r²SCAN DFPT Γ-point phonons with their ground state (5 atoms, 75 k-points): 4.7 min on 4 vCPUs (AMD EPYC).", "pydefect, finite-size charge corrections, 15 runs: 2 to 3 s each on 4 vCPUs (AMD EPYC), summing to 41 s.", "Its runs, timed or not, include those on the perfect crystal, and any on an element, but not those behind its hull of competing phases."]}}